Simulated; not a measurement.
{"formula": "Y6Mn2In", "space_group": "Immm", "property": "Bader charges", "method": {"name": "r²SCAN, with Bader's analysis of the density", "program": "our DFT code", "known_error": "In our tests on over 100 crystals, our DFT code's and VASP's mean charges of an element differed by 0.01 e in the median, and by about 0.3 e at most, in perchlorates, where our DFT code's match a calculation with all the electrons."}, "notes": ["Sites are numbered by element in the order of the structure's list, and are given only where an element's atoms differ by 0.05 e or more.", "A Bader charge is not an oxidation state: in a salt it's usually smaller, and in an alloy it also counts how the atoms share the space.", "Our own script averages the atoms' charges, and gives any maximum of the density on a bond between two like atoms of a non-metal or metalloid to those atoms.", "Electrons between the atoms, as in an electride, count as an atom's unless the density has a maximum there.", "The remaining notes are on the crystal's structure and ground state.", "r²SCAN can give a metal moments that are too large, or that the real one lacks, and can choose the wrong order."], "caution": "The crystal's structure or ground state is in some doubt; see the notes after the results.", "structure": {"cell": {"a": 9.978, "b": 9.738, "c": 10.24}, "sites": [["Y", "8l", 0, 0.2898, 0.2391], ["Y", "8m", 0.2155, 0, 0.1832], ["Y", "8n", 0.2781, 0.3134, 0], ["Mn", "4g", 0, 0.1291, 0], ["Mn", "4i", 0, 0, 0.3748], ["In", "2b", 0, 0.5, 0.5], ["In", "2d", 0.5, 0, 0.5]], "relaxed_in": "r²SCAN", "starting_structure": "a calculated one from the Alexandria database"}, "values": {"mean_charges_e": {"Y": 1.05, "Mn": -1.96, "In": -2.39}, "charges_of_unlike_sites_e": {"Y1": 0.91, "Y2": 1.08, "Y3": 1.16, "Mn1": -1.77, "Mn2": -2.14, "In1": -2.54, "In2": -2.25}, "mean_basin_volumes_Å3": {"Y": 22.8, "Mn": 32.8, "In": 46.5}}, "ground_state": {"method": "r²SCAN", "program": "our DFT code", "energy_above_hull_meV_per_atom": 42, "magnetic_order": "antiferromagnetic"}, "notes_on_the_results": {"notes": ["The remaining notes are on the crystal's structure and ground state.", "A non-collinear magnetic order, of which none was calculated, is likely to be lower.", "In its magnetic order, a distortion shifts atoms by up to 0.03 Å, which is averaged out in the structure that is given."]}, "run_times": {"this_property": ["Our DFT code, r²SCAN single point with Bader charges (36 atoms, 108 k-points, spin-polarised): 3.0 min on 16 vCPUs (AMD EPYC)."]}}